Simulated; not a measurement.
{"formula": "Ba3Lu4O9", "space_group": "R3", "property": "point defect", "of": {"defect": "K on Ba's site", "site": ["Ba", "3a", 0, 0, 0.5829]}, "method": {"name": "r²SCAN supercell at one k-point, searched from several starting structures in PBEsol, corrected for its size, and set against HSE06's band edges", "program": "VASP 6.6.1, with our DFT code for the band edges and the permittivity, and pydefect 0.10.1 for the correction", "known_error": "Twenty-four acceptors' levels were 0.26 eV from measured ones on average, and mostly too deep; formation energies were 0.5 eV off for Schottky and Frenkel pairs, nearly all in halides, and a like calculation of neutral oxygen vacancies was 0.8 eV off."}, "notes": ["This K has no valence electron left to give once the defect's charge is −1, so at +1 the further holes are on the host's atoms. Only the nearest neighbours are listed, so longer bonds may be left out. An element's sites are numbered in the order in which the structure lists them.", "The remaining notes are on the crystal's structure and ground state.", "The gap in r²SCAN is typically 20 to 30% too narrow, by our tests."], "caution": "Some of these results are doubtful; see the notes after them.", "structure": {"cell": {"a": 5.999, "c": 24.866}, "sites": [["Ba", "3a", 0, 0, 0], ["Ba", "3a", 0, 0, 0.1617], ["Ba", "3a", 0, 0, 0.5829], ["Lu", "3a", 0, 0, 0.2987], ["Lu", "3a", 0, 0, 0.4233], ["Lu", "3a", 0, 0, 0.7373], ["Lu", "3a", 0, 0, 0.8623], ["O", "9b", 0.0009, 0.5412, 0.5808], ["O", "9b", 0.0137, 0.443, 0.0247], ["O", "9b", 0.1134, 0.7646, 0.4683]], "relaxed_in": "r²SCAN", "starting_structure": "a calculated one from the Materials Project"}, "values": {"stable_charges": null, "transition_levels": null, "formation_energy_with_fermi_level_at_valence_band_top_eV": null, "formation_energy_with_fermi_level_in_mid_gap_eV": null}, "ground_state": {"method": "r²SCAN", "program": "our DFT code", "energy_above_hull_meV_per_atom": 0, "magnetic_order": "none"}, "notes_on_the_results": {"notes": ["Charges from +1 to −1 were calculated, in a supercell of 64 atoms whose images lie 10.8 Å apart. There, at one mean-value k-point, away from Γ, VASP relaxed 41 defect structures with PBEsol, and then, with r²SCAN, the best at each charge that the defect held. A relaxation stops, often at its first step in the second functional, once it is predicted to gain under 4 meV more in the first or 8 meV in the second, and that gain is counted. One that runs out of steps may have up to 50 meV left. The size correction (after Kumagai and Oba) uses a static permittivity of 19 to 45 by axis. Each of three sites of Ba had its own search through the charges. The numbers here are for the site Ba3, on which the defect costs least in PBEsol at a charge of −1.", "The band edges are HSE06's, by our DFT code, 5.0 eV apart. Aligned by the mean electrostatic potential, HSE06's valence-band top lies 0.93 eV below r²SCAN's, and its conduction-band bottom 0.14 eV above r²SCAN's, whose gap is 3.92 eV with the supercell's settings. Unless it is said below, a deep level stays put while those edges move, so its depth changes by that edge's shift.", "The defect's levels aren't settled, since r²SCAN puts Lu's 4f levels so high that they make much of the valence-band top, and would take a hole that belongs elsewhere.", "What follows is what came out all the same, and none of it is settled. As the Fermi level rises through the gap, the defect's charge goes from +1 to −1. (+1/−1) isn't settled: at a charge of 0, the search for a trapped hole found only one that has at most a quarter of its orbital on any one atom, and whose depth this method can't give. Such a carrier can still be a small polaron that one atom shares with its neighbours. By r²SCAN or r²SCAN+rVV10, with the self-interaction taken out, most that we examined had over two thirds of their orbital on seven atoms. Whatever that state's energy, the charges +1 and −1 cross 0.37 eV above the valence-band top and 4.63 eV below the conduction-band bottom, so the acceptor level is at least that deep. The charge of +1 may not be stable at all, since the state at a charge of 0 may lie lower.", "At a charge of −1, it has 12 O at 2.93 to 3.40 Å, where Ba had 12 O at 2.76 to 3.40 Å. At a charge of +1, it has 7 O at 2.57 to 3.40 Å, where Ba had 9 O at 2.76 to 3.27 Å (of which 2 O are now 3.58 to 3.64 Å away), and lies 0.3 Å off the site, and 2 O atoms have moved 0.8 to 0.9 Å towards the defect's site, and two O have formed a bond of 1.54 Å.", "Formation energy, not settled: −0.51 eV with the Fermi level in mid-gap (1.25 eV at the valence-band top and −3.01 eV at the conduction-band bottom), under the conditions of growth that favour the defect most, with chemical potentials, counted from the elements at 0 K, of −1.85 eV for K and −4.62 eV for Ba, in equilibrium with O₂ gas at 1000 K and 1 bar, solid BaLu₂O₄ from the Materials Project and solid KLuO₂ from the Materials Project. Where the energy is below zero, the defect would form until it had moved the Fermi level.", "At a charge of +1 at least one starting structure didn't settle, or rearranged the whole cell, and is left out.", "The levels on the other sites are only for information, and are from r²SCAN's energies, counted from HSE06's valence-band top. On Ba1 it costs 0.07 eV more in mid-gap, and has (+1/0) unsettled at 0.27 eV; (0/−1) at 0.60 eV, though that isn't settled. On Ba2 it costs 0.07 eV more in mid-gap, and has (+1/0) unsettled at 0.37 eV; (0/−1) at 0.60 eV, though that isn't settled. On Ba1 and Ba2 the levels aren't settled, since r²SCAN puts Lu's 4f levels so high that they make much of the valence-band top, and would take a hole that belongs elsewhere. So a lower state on another site may have been missed.", "These further numbers aren't settled. At a charge of 0 the search for a trapped hole found one that is bound by 0.57 eV, but only 18% of it lies on its leading atom. The distortion that traps the hole costs 0.54 eV, so that its light would peak at 3.88 eV."]}, "run_times": {"this_property": ["Our DFT code, r²SCAN single point (16 atoms, 49 k-points): 20 s on 4 vCPUs (Intel Xeon Platinum 8124M).", "Our DFT code, HSE06 single point with band energies (16 atoms, 25 k-points, bands at 5 k-points): 68 s on 16 vCPUs (AMD EPYC).", "Our DFT code, r²SCAN single point with band energies (16 atoms, 81 k-points, bands at 4 k-points): 38 s on 4 vCPUs (Intel Xeon Platinum 8175M).", "Our DFT code, r²SCAN DFPT Γ-point phonons, permittivity and Born charges with their ground state (16 atoms, 49 k-points, further k-points of its own for the field's response): 44 s on 16 vCPUs (AMD EPYC).", "pydefect, finite-size charge corrections, 67 runs: 2 to 4 s each on 4 vCPUs, summing to 2.6 min.", "Its runs, timed or not, include those on the perfect crystal, and any on an element, but not those behind its hull of competing phases."]}}